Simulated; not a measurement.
{"formula": "KCu2(SeO4)2(OH)2", "space_group": "C2/m", "property": "altermagnetism and spin splitting", "method": {"name": "r²SCAN", "program": "dft", "known_error": "Its classing of a given order agreed with a second analysis for all 137 antiferromagnets in our tests, so it is as sure as the calculated order and structure."}, "notes": ["These values belong to the calculated collinear order, which may well not be the real one, and another order would have others.", "In the calculated order, spins are opposed in half of the Cu–Cu pairs at 3.55 Å. The real crystal's pattern can be another.", "The remaining notes are on the crystal's structure and ground state.", "r²SCAN can choose the wrong magnetic order, or give one to a crystal that really has none."], "caution": "The crystal's structure or ground state is in some doubt; see the notes after the results.", "values": {"is_altermagnet": false, "largest_spin_moment_within_a_sphere_μB": 0.31}, "structure": {"cell": {"a": 11.873, "b": 7.095, "c": 6.764, "beta": 115.18}, "sites": [["K", "2a", 0, 0, 0], ["Cu", "4f", 0.25, 0.25, 0.5], ["H", "4i", 0.2809, 0, 0.3009], ["Se", "4i", 0.2886, 0, 0.8832], ["O", "4i", 0.1384, 0, 0.7719], ["O", "4i", 0.2425, 0, 0.4061], ["O", "4i", 0.3601, 0, 0.147], ["O", "8j", 0.1603, 0.3087, 0.2047]], "relaxed_in": "r²SCAN", "starting_structure": "a calculated one from the Alexandria database"}, "ground_state": {"method": "r²SCAN", "program": "dft", "energy_above_hull_meV_per_atom": 61, "magnetic_order": "antiferromagnetic", "kind_of_order_is_decided_in_this_method": false}, "notes_on_the_results": {"notes": ["It isn't an altermagnet, since a translation takes one spin's atoms to the other's, which makes the two spins' bands the same at every k-point. None of the orders that were searched is one.", "The remaining notes are on the crystal's structure and ground state.", "The magnetic order is undecided, since the lowest states are too close to rank with confidence.", "The gap depends on the order: in r²SCAN and on the same k-points, another state, with a net moment of 1.0 μB per formula unit, has no gap.", "In its magnetic order, a distortion shifts atoms by up to 0.01 Å, which is averaged out in the structure that is given.", "Without a U, the gap in r²SCAN of a compound with moments on an open d shell can be several times too narrow."]}}